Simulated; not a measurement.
{"material": "Ru(0001) on MgO(110) (rock salt structure)", "family": "metal films on oxides and halides", "design": {"metal": "Ru(0001)", "substrate": "MgO(110)"}, "interface": "Ru(0001) on MgO(110) (rock salt structure)", "metal_structure": "hcp", "model": "A clean film on a clean face, at 0 K. It is strained to a common cell with at least six of its atoms to a layer, and never to a smaller one or a multiple of that, even where the two lattices match, so it usually meets the face at many different sites. The work of adhesion is the work to part them, or twice the metal's surface energy if that is less. The contact angle follows from it by the Young–Dupré equation.", "method": "r²SCAN+rVV10 with PAW at 450 eV, in the DFT code. The learned potential PET-MAD searched for the face's reconstruction and the film's placing, and DFT relaxed the lowest that it found, with the ceramic's lower half held and the film's outer layers rigid. There is no dipole correction. Each material's crystal and surface energy, and an insulator's band edges, were calculated once beforehand, and aren't among this design's timed runs.", "check_against_measurements": {"summary": "The work of adhesion was compared with published wetting, mostly read at second hand (Harding 1970, Ogino 1973, Li 1992, Gladkikh 2015, and others). Nearly all is of liquid drops, whose works were divided by 0.78, the median ratio of the liquids' measured tensions to the calculated surface energies. On 46 pairs, changes were 0.73 J/m² off, against 0.84 for predicting none, but changes of substrate alone were no better than predicting none, and Fe, Co and Ni on silica came out about 1 J/m² too low. So the least change is supported only for a change of metal. A single contact angle, fitted to all pairs, does better, at 0.60. Pairs that reacted in the laboratory were left out, though some are allowed here, such as Ti on MgO. The angle was not scored, and the height and the barrier are unchecked. Three pairs that were found later, on Y₂O₃ and BaTiO₃, were missed by 0.4 to 0.6 J/m², and leave those figures nearly as they are. Only 16 of the listed crystals were compared, so the rest are unchecked, as are films of Sb, Bi and compounds.", "properties": {"work of adhesion": {"bar": "missed, with an error in a change of 0.73 J/m² where at most 0.45 was allowed, and 73% of signs right where 80% were needed", "least_change_taken_as_resolved": "0.8 J/m²"}}, "failed": {"a work of adhesion's change between two substrates": "an error in a change of 0.68 J/m², against a bar of 0.45 and 0.60 for predicting no change"}}, "work_of_adhesion_J_per_m2": 2.26, "work_to_part_J_per_m2": 2.26, "work_to_part_before_sides_relax_J_per_m2": 2.5, "work_to_part_by_PET_MAD_J_per_m2": 1.77, "contact_angle_degrees": 108, "metal_surface_energy_J_per_m2": 3.24, "ceramic_surface_energy_mean_of_both_faces_J_per_m2": 2.67, "first_layer_above_highest_ceramic_atom_angstrom": 2.16, "first_layer_to_nearest_ceramic_atom": {"Ru–O": {"least_angstrom": 2.16, "mean_angstrom": 2.66}, "Ru–Mg": {"least_angstrom": 2.69, "mean_angstrom": 2.77}}, "in_the_top_angstrom_of_a_cell_of_the_bare_face": "1 O and 1 Mg", "area_angstrom2": 62.2, "film_principal_strains": [0.0415, -0.0506], "angle_as_laid_between_film_shortest_in_plane_bond_and_face_shortest_repeat_degrees": 8.9, "k_mesh": [5, 2, 1], "electron_barrier_with_HSE06_edges_eV": 3.13, "ceramic_HSE06_gap_on_its_mesh_eV": 6.61, "barrier_range_over_the_middle_atoms_eV": 0.32, "barrier_definition": "The bulk's HSE06 conduction edge, lined up on the electrostatic potential at the slab's middle atoms, less the slab's r²SCAN+rVV10 Fermi level. The range is the span of those atoms' line-ups. That span is between single sites of a thin, relaxed slab, and isn't the mean's error. In 173 test designs the innermost atoms alone moved the mean by at most about 0.25 eV.", "bulk_HSE06_and_r2SCAN_edges_seconds_on_16_CPUs": 3, "structure_relaxed_by_PET_MAD": {"cell_angstrom": [[2.966, 4.195, 0.0], [-8.899, 8.39, 0.0], [0.0, 0.0, 26.983]], "elements": ["O", "O", "O", "O", "O", "Mg", "Mg", "Mg", "Mg", "Mg", "O", "O", "O", "O", "O", "Mg", "Mg", "Mg", "Mg", "Mg", "O", "O", "O", "O", "O", "Mg", "Mg", "Mg", "Mg", "Mg", "O", "O", "O", "O", "O", "Mg", "Mg", "Mg", "Mg", "Mg", "O", "O", "O", "O", "O", "Mg", "Mg", "Mg", "Mg", "Mg", "O", "O", "O", "O", "O", "Mg", "Mg", "Mg", "Mg", "Mg", "Ru", "Ru", "Ru", "Ru", "Ru", "Ru", "Ru", "Ru", "Ru", "Ru", "Ru", "Ru", "Ru", "Ru", "Ru", "Ru", "Ru", "Ru", "Ru", "Ru", "Ru", "Ru", "Ru", "Ru", "Ru", "Ru", "Ru", "Ru", "Ru", "Ru", "Ru", "Ru", "Ru", "Ru", "Ru", "Ru", "Ru", "Ru", "Ru", "Ru"], "positions_angstrom": [[-5.936, 10.49, 5.5], [-2.969, 6.295, 5.5], [-5.936, 6.295, 5.5], [-0.003, 2.1, 5.5], [-0.003, 6.295, 5.5], [-5.935, 8.39, 5.569], [-2.969, 4.195, 5.569], [-2.969, 8.39, 5.569], [2.964, 4.195, 5.569], [-0.002, 4.195, 5.569], [-4.452, 8.391, 6.916], [-1.485, 4.196, 6.916], [-1.485, 8.391, 6.916], [-7.418, 8.391, 6.916], [1.481, 4.196, 6.916], [-4.451, 10.488, 6.87], [-1.484, 6.293, 6.87], [-4.451, 6.293, 6.87], [1.482, 2.097, 6.87], [-1.484, 2.097, 6.87], [-5.933, 10.488, 8.44], [-2.966, 6.293, 8.44], [-5.933, 6.293, 8.44], [0.0, 2.098, 8.44], [0.0, 6.293, 8.44], [-5.933, 8.39, 8.44], [-2.966, 4.195, 8.44], [-2.966, 8.39, 8.44], [0.0, 0.0, 8.44], [0.0, 4.195, 8.44], [-4.458, 8.377, 9.909], [-1.477, 4.206, 9.911], [-4.454, 4.188, 9.914], [-7.417, 8.389, 9.903], [1.491, 4.207, 9.906], [-4.454, 10.478, 9.886], [-1.481, 6.294, 9.88], [-4.455, 6.278, 9.884], [1.487, 2.104, 9.887], [-1.476, 2.112, 9.886], [-5.938, 10.484, 11.388], [-2.989, 6.275, 11.401], [-5.964, 6.262, 11.396], [0.024, 2.124, 11.396], [0.025, 6.321, 11.401], [-5.953, 8.374, 11.43], [-2.964, 4.197, 11.464], [-3.001, 8.366, 11.452], [2.984, 4.204, 11.426], [0.035, 4.219, 11.444], [-4.51, 8.342, 12.829], [-1.423, 4.255, 12.844], [-1.531, 8.353, 12.863], [-7.416, 8.382, 12.806], [1.544, 4.235, 12.814], [-4.49, 10.473, 12.811], [-1.482, 6.292, 12.775], [-4.508, 6.271, 12.795], [1.504, 2.108, 12.816], [-1.432, 2.121, 12.806], [-0.532, 9.577, 15.134], [-2.069, 7.61, 15.062], [-4.709, 7.982, 14.972], [-3.24, 10.055, 15.196], [-5.972, 10.428, 15.198], [-8.706, 10.806, 15.205], [-4.43, 12.499, 14.94], [-7.121, 12.829, 14.95], [-9.783, 13.224, 15.01], [-8.393, 15.428, 15.204], [-2.083, 5.944, 17.14], [-0.676, 8.069, 17.248], [-3.319, 8.44, 17.191], [-1.801, 10.569, 17.191], [-4.508, 10.992, 17.207], [-7.202, 11.405, 17.215], [-5.967, 8.821, 17.165], [-5.661, 13.413, 17.152], [-8.32, 13.832, 17.141], [-9.883, 11.83, 17.243], [-0.576, 9.567, 19.356], [-2.059, 7.47, 19.356], [-4.729, 7.889, 19.356], [-3.246, 9.987, 19.356], [-5.916, 10.406, 19.356], [-8.586, 10.826, 19.356], [-4.432, 12.504, 19.356], [-7.102, 12.923, 19.356], [-9.772, 13.343, 19.356], [-8.289, 15.44, 19.356], [-2.158, 5.931, 21.484], [-0.675, 8.029, 21.484], [-3.345, 8.448, 21.484], [-1.862, 10.546, 21.484], [-4.531, 10.966, 21.484], [-7.201, 11.385, 21.484], [-6.015, 8.868, 21.484], [-5.718, 13.483, 21.484], [-8.388, 13.902, 21.484], [-9.871, 11.805, 21.484]]}, "structure_relaxed_by_DFT": {"cell_angstrom": [[2.966, 4.195, 0.0], [-8.899, 8.39, 0.0], [0.0, 0.0, 26.983]], "elements": ["O", "O", "O", "O", "O", "Mg", "Mg", "Mg", "Mg", "Mg", "O", "O", "O", "O", "O", "Mg", "Mg", "Mg", "Mg", "Mg", "O", "O", "O", "O", "O", "Mg", "Mg", "Mg", "Mg", "Mg", "O", "O", "O", "O", "O", "Mg", "Mg", "Mg", "Mg", "Mg", "O", "O", "O", "O", "O", "Mg", "Mg", "Mg", "Mg", "Mg", "O", "O", "O", "O", "O", "Mg", "Mg", "Mg", "Mg", "Mg", "Ru", "Ru", "Ru", "Ru", "Ru", "Ru", "Ru", "Ru", "Ru", "Ru", "Ru", "Ru", "Ru", "Ru", "Ru", "Ru", "Ru", "Ru", "Ru", "Ru", "Ru", "Ru", "Ru", "Ru", "Ru", "Ru", "Ru", "Ru", "Ru", "Ru", "Ru", "Ru", "Ru", "Ru", "Ru", "Ru", "Ru", "Ru", "Ru", "Ru"], "positions_angstrom": [[-5.936, 10.49, 5.5], [-2.969, 6.295, 5.5], [-5.936, 6.295, 5.5], [-0.003, 2.1, 5.5], [-0.003, 6.295, 5.5], [-5.935, 8.39, 5.569], [-2.969, 4.195, 5.569], [-2.969, 8.39, 5.569], [2.964, 4.195, 5.569], [-0.002, 4.195, 5.569], [-4.452, 8.391, 6.916], [-1.485, 4.196, 6.916], [-1.485, 8.391, 6.916], [-7.418, 8.391, 6.916], [1.481, 4.196, 6.916], [-4.451, 10.488, 6.87], [-1.484, 6.293, 6.87], [-4.451, 6.293, 6.87], [1.482, 2.097, 6.87], [-1.484, 2.097, 6.87], [-5.933, 10.488, 8.44], [-2.966, 6.293, 8.44], [-5.933, 6.293, 8.44], [0.0, 2.098, 8.44], [0.0, 6.293, 8.44], [-5.933, 8.39, 8.44], [-2.966, 4.195, 8.44], [-2.966, 8.39, 8.44], [0.0, 0.0, 8.44], [0.0, 4.195, 8.44], [-4.452, 8.38, 9.906], [-1.48, 4.206, 9.916], [-4.45, 4.192, 9.928], [-7.415, 8.389, 9.896], [1.488, 4.208, 9.9], [-4.453, 10.481, 9.878], [-1.48, 6.295, 9.884], [-4.453, 6.286, 9.882], [1.486, 2.104, 9.878], [-1.477, 2.11, 9.881], [-5.934, 10.485, 11.37], [-2.974, 6.286, 11.409], [-5.951, 6.269, 11.386], [0.022, 2.121, 11.377], [0.017, 6.319, 11.403], [-5.949, 8.384, 11.41], [-2.957, 4.201, 11.459], [-2.984, 8.381, 11.445], [2.981, 4.204, 11.405], [0.028, 4.212, 11.43], [-4.497, 8.352, 12.811], [-1.439, 4.238, 12.852], [-1.509, 8.38, 12.911], [-7.418, 8.385, 12.787], [1.533, 4.235, 12.792], [-4.487, 10.483, 12.781], [-1.469, 6.288, 12.78], [-4.497, 6.307, 12.778], [1.505, 2.106, 12.788], [-1.424, 2.098, 12.782], [-0.531, 9.518, 15.1], [-2.121, 7.613, 15.041], [-4.761, 7.999, 14.972], [-3.246, 10.038, 15.169], [-5.953, 10.43, 15.175], [-8.674, 10.798, 15.174], [-4.457, 12.506, 14.941], [-7.121, 12.823, 14.958], [-9.766, 13.205, 15.01], [-8.375, 15.449, 15.157], [-2.117, 5.924, 17.098], [-0.672, 8.029, 17.198], [-3.337, 8.446, 17.156], [-1.81, 10.537, 17.151], [-4.497, 10.955, 17.182], [-7.19, 11.365, 17.19], [-6.001, 8.849, 17.138], [-5.696, 13.439, 17.129], [-8.362, 13.858, 17.103], [-9.868, 11.786, 17.197], [-0.589, 9.554, 19.284], [-2.073, 7.456, 19.284], [-4.742, 7.876, 19.284], [-3.259, 9.974, 19.284], [-5.929, 10.393, 19.284], [-8.599, 10.813, 19.284], [-4.446, 12.491, 19.284], [-7.116, 12.91, 19.284], [-9.785, 13.33, 19.284], [-8.302, 15.427, 19.284], [-2.172, 5.918, 21.412], [-0.688, 8.016, 21.412], [-3.358, 8.435, 21.412], [-1.875, 10.533, 21.412], [-4.545, 10.952, 21.412], [-7.215, 11.372, 21.412], [-6.028, 8.855, 21.412], [-5.731, 13.47, 21.412], [-8.401, 13.889, 21.412], [-9.884, 11.792, 21.412]]}, "run_times": ["search of a film's placings with PET-MAD (100 atoms): 43 s on 16 vCPUs (AMD EPYC).", "r²SCAN+rVV10 relaxation of a slab, 5 runs (40 to 100 atoms): 38 to 330 s each on 16 vCPUs (AMD EPYC, Intel Xeon).", "r²SCAN+rVV10 levels of a slab (100 atoms): 81 s on 16 vCPUs (AMD EPYC)."]}